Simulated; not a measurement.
{"formula": "S", "space_group": "C2", "property": "refractive index and optical absorption", "method": {"name": "r²SCAN+rVV10 by independent particles, moved to HSE06's gap, without excitons, local fields, phonons or spin–orbit coupling", "program": "dft", "known_error": "In our tests on 54 crystals with direct gaps over 1.2 eV, it missed the refractive index measured below the gap by 3% on average, while Abbe numbers were about a quarter too high, and absorption near the edge was often only half the measured."}, "notes": ["Local fields would lower the index and the absorption most for light polarised perpendicular to its chains.", "The onsets share the error of HSE06's gap. In our tests on 150 semiconductors to which it gave 1 to 4 eV, HSE06 missed the measured gap by 0.3 eV on average, and was up to about 1 eV too narrow in ionic ones.", "Coordinates of k are in the reciprocal axes of the conventional cell.", "The remaining notes are on the crystal's structure and ground state.", "Another structure of this formula, a measured one (COD 9011362) in space group Fddd, made of separate S₈ molecules, lies 6 meV per atom below the crystal.", "The gap in r²SCAN+rVV10 is typically 20 to 30% too narrow, by our tests."], "structure": {"cell": {"a": 17.251, "b": 9.058, "c": 14.02, "beta": 113.27}, "sites": [["S", "2a", 0, 0, 0], ["S", "2b", 0, 0.2153, 0.5], ["S", "4c", 0.0175, 0.7124, 0.8535], ["S", "4c", 0.0225, 0.5082, 0.661], ["S", "4c", 0.0284, 0.2037, 0.2073], ["S", "4c", 0.0382, 0.0404, 0.3141], ["S", "4c", 0.0473, 0.5605, 0.9722], ["S", "4c", 0.0492, 0.6651, 0.572], ["S", "4c", 0.053, 0.0812, 0.6284], ["S", "4c", 0.0577, 0.607, 0.2817], ["S", "4c", 0.0608, 0.1348, 0.9334], ["S", "4c", 0.1908, 0.4079, 0.8936], ["S", "4c", 0.191, 0.8816, 0.2424], ["S", "4c", 0.1938, 0.9333, 0.5429], ["S", "4c", 0.2007, 0.4597, 0.2012], ["S", "4c", 0.2056, 0.9773, 0.8552], ["S", "4c", 0.2139, 0.3397, 0.6148], ["S", "4c", 0.2192, 0.5025, 0.5147], ["S", "4c", 0.2264, 0.819, 0.9684], ["S", "4c", 0.2381, 0.0285, 0.1666], ["S", "4c", 0.2407, 0.3141, 0.3244]], "relaxed_in": "r²SCAN+rVV10", "starting_structure": "a calculated one from the Materials Project"}, "values": {"refractive_index_at_long_wavelengths": 2.3, "electronic_permittivity": 5.28, "refractive_index_at_589_nm": 2.44, "refractive_index_at_589_nm_by_polarisation": {"along b": 2.13, "perpendicular to the bc plane": 2.19, "along c": 2.92}, "birefringence_at_long_wavelengths": 0.635, "birefringence_at_589_nm": 0.789, "abbe_number": 11, "onset_of_direct_absorption_at_1_per_μm_eV": 3.27, "onset_above_band_gap_eV": 0.18, "onset_of_direct_absorption_at_10_per_μm_eV": 3.32, "direct_absorption_at_589_nm_per_μm": 0, "efficiency_of_an_ideal_solar_cell_0.5_μm_thick_by_direct_absorption_percent": 2.3}, "measured": ["Measured on S (Fddd): refractive index 2.038 (native sulphur).", "Measured on S (amorphous): refractive index 2.02 (at 589 nm).", "Measured on S (amorphous): refractive index 1.998 (at 589 nm, 298 K).", "Measured on S (α, orthorhombic, Fddd): refractive index 2.0377 (at 589 nm, orthorhombic).", "Measured on S (α, orthorhombic, Fddd): size of the birefringence 0.287 (single crystal, at 589 nm).", "Measured on S (sulphur, Fddd): size of the birefringence 0.287 (at 589 nm, gamma minus alpha)."], "ground_state": {"method": "r²SCAN+rVV10", "program": "dft", "energy_above_hull_meV_per_atom": 6, "magnetic_order": "none"}, "notes_on_the_results": {"notes": ["Every transition is moved up by 0.83 eV, which makes the least direct gap 3.27 eV, as in HSE06. The band gap in HSE06 is 3.09 eV, and without phonons nothing is absorbed between the two.", "The transition across r²SCAN+rVV10's least direct gap, at a point near k = (0.64, 0.42, −0.23), is weak: its Kane energy 2|p|²/m is 0.52 eV, as a mean over polarisations. That is summed over the 2 transitions within about 0.03 eV of the lowest. The first transition at that point whose mean Kane energy is 1 eV or more lies 0.57 eV higher. But absorption is strong just above that gap, so the transition across the least direct gap doesn't describe the edge.", "The polarisations' onsets lie close together: their spread, from where one reaches 1 per μm to where all do, is 0.01 eV.", "Up to 10 eV, the mean ε₂, smoothed by 0.1 eV, has peaks of 4.4 at 3.6 eV and 8.4 at 5.0 eV.", "Sunlight (AM1.5G) offers 1.4 mA/cm² above the band gap of 3.09 eV, of which a film 500 nm thick on a mirror, with no reflection at its front, absorbs 0.9 by direct transitions. With only the radiative loss of a perfect absorber with that gap, a film's efficiency would be 2.3%.", "The remaining notes are on the crystal's structure and ground state.", "The crystal's relaxation began in space group P2 with 80 atoms in the primitive cell, and ended within 0.03 Å of the higher symmetry of space group C2."]}, "run_times": {"this_property": ["HSE06 single point with band energies (40 atoms, 9 k-points, bands at 9 k-points): 57 s on 32 vCPUs (AMD EPYC).", "r²SCAN+rVV10 single point with independent-particle optics (40 atoms, 18 k-points, 302 bands, k·p interpolation between the k-points): 85 s on 16 vCPUs (AMD EPYC).", "r²SCAN+rVV10 single point with independent-particle optics (40 atoms, 18 k-points, 1 k-point for the optics, 69 empty bands): 72 s on 16 vCPUs (AMD EPYC).", "Together these used 72 vCPU-minutes."]}}